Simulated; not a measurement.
{"formula": "Li2PrCoH8", "space_group": "P-3m1", "property": "effective masses", "method": {"name": "r²SCAN without spin–orbit coupling or phonons, as the bare bands' conductivity masses, averaged over each edge's carriers at 300 K", "program": "Our DFT code and BoltzTraP2 26.3.1", "known_error": "We have no test on the edges of a gap that may lie between d levels, whose masses depend strongly on the functional."}, "notes": ["A carrier's mass is the harmonic mean over directions.", "The distance to the next band is the least at one k-point, among the states within 0.1 eV of the edge.", "Real 4f levels, which are left out, can lie within the gap, and then take the place of a band edge.", "The remaining notes are on the crystal's structure and ground state.", "Pr is calculated as trivalent, with its 4f electrons held in the core, so their moment and levels are left out. Its PAW file is pslibrary's, regenerated with an added f projector that was set by agreement with VASP.", "The gap in r²SCAN is typically 20 to 30% too narrow, by our tests."], "structure": {"cell": {"a": 4.372, "c": 6.057}, "sites": [["Li", "2d", "1/3", "2/3", 0.3926], ["Pr", "1a", 0, 0, 0], ["Co", "1b", 0, 0, 0.5], ["H", "2d", "1/3", "2/3", 0.0583], ["H", "6i", 0.1618, 0.8382, 0.6475]], "relaxed_in": "r²SCAN", "starting_structure": "a calculated one from the Alexandria database"}, "values": {"electron_mass_mₑ": 0.66, "electron_masses_by_direction_mₑ": {"in the ab plane": 0.82, "along c": 0.47}, "electron_density_of_states_mass_mₑ": 1.4, "effective_density_of_conduction_states_at_300_K_per_cm3": 4.3e+19, "conduction_bottom_at": "M", "distance_to_the_next_conduction_band_eV": 1.25, "hole_mass_mₑ": 0.33, "hole_masses_by_direction_mₑ": {"in the ab plane": 0.23, "along c": 3.9}, "hole_density_of_states_mass_mₑ": 0.55, "effective_density_of_valence_states_at_300_K_per_cm3": 1e+19, "valence_top_at": "Γ", "distance_to_the_next_valence_band_eV": 0.9}, "ground_state": {"method": "r²SCAN", "program": "our DFT code", "energy_above_hull_meV_per_atom": 0, "magnetic_order_without_4f_moments": "none"}, "run_times": {"this_property": ["Our DFT code, r²SCAN single point with band energies (12 atoms, 108 k-points, bands at 80 k-points): 5 s on 4 vCPUs (AMD EPYC).", "Our DFT code, r²SCAN single point with band energies, 4 runs (12 atoms, 108 k-points): from 3 s (bands at 320 k-points) to 7 s (bands at 254 k-points) on 16 vCPUs, summing to 19 s.", "BoltzTraP2, band interpolation and Boltzmann transport (12 atoms, 2 bands, 494 irreducible k-points): 11 s on 4 vCPUs (AMD EPYC).", "Together these used 6.1 vCPU-minutes."]}}